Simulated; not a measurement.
{"material": "amorphous SiO₂/largely crystalline HfO₂ with an oxide layer of 75% Ge and 25% Zr", "family": "dipole layers between amorphous silica and largely crystalline hafnia", "design": {"dopant": "Zr", "codopant": "Ge", "share": 75}, "added_cations_1e14_per_cm2": {"Ge": 5.44, "Zr": 1.81}, "method": "Learned potentials made this structure. NEP89 quenched the two films, and PET-MAD relaxed them, and then, with every mass set to 25 u, melted the middle of the stack at 5000 K, held it at 3200 K for 4.5 ps, cooled it to 1400 K in 9 ps and then to 100 K, and relaxed it. r²SCAN at 500 eV (PAW, Γ point, dipole correction) then relaxed it for up to 12 steps, towards 0.12 eV/Å. Atoms tagged 0 stayed where the potentials put them, and those tagged 2 moved as one body. The undoped stacks' and crystalline oxides' values were calculated beforehand in the DFT code, with the same PAW files. A threshold shift is the vacuum step of a blank, which is the same stack with a layer of HfO₂, less this stack's.", "check_against_measurements": "This method missed its check: for six elements, differences between mean shifts were 0.32 V off, where 0.25 was allowed and predicting no change gives 0.44. That supports a large change's direction, and not its size. The other quantities are unchecked. No measured shift was compared for Ge. No measured shift was compared for Zr.", "limits": "There is no silicon channel, gate metal or fixed charge, and the layer was put at the interface by hand. The potentials have no explicit long-range electrostatics. PET-MAD's energies favour large dipoles more than r²SCAN's do, so it probably exaggerates differences between layers. The slab's free faces can set its gap. The melt's height is fixed by an assumed volume for each oxide, which the added thickness mostly repeats.", "note": "This is one small glass. Its step scatters from glass to glass by 0.6 to 1.2 V, depending on the layer, so only the mean of many is a prediction. A state's shares are as the DFT code divides it among the atoms, and another division would give other shares.", "zero_of_the_shifts": "The blank only adds HfO₂ to HfO₂, which should shift nothing, yet its vacuum step lies 0.26 ± 0.05 V from that of the stack with no layer, for an unknown cause. So the zero of these shifts is unsure by about that much, and those from the blank were mostly more negative than the measured ones. This layer's mean shift is negative from the blank and positive from the stack with no layer, so the calculation doesn't show which way it moves a threshold.", "threshold_shift_of_all_cells_V": {"mean": -0.076, "standard_error": 0.07, "cells": 124, "mean_from_the_stack_with_no_layer": 0.179}, "r2SCAN": {"vacuum_step_hafnia_less_silica_eV": -1.246, "slab_gap_eV": 4.049, "highest_filled_state_shares": {"O": 0.94, "Si": 0.0, "Hf": 0.06, "Ge": 0.0, "Zr": 0.0}, "lowest_empty_state_shares": {"O": 0.6, "Si": 0.03, "Hf": 0.1, "Ge": 0.21, "Zr": 0.06}, "threshold_shift_V": -0.093, "largest_force_left_eV_per_angstrom": 0.108, "dopants": {"Ge": {"effective_coordination_number": 3.93, "oxygen_bond_angstrom": 1.753, "share_of_its_oxygens_on_Si": 0.33, "share_of_its_oxygens_on_Hf": 0.38}, "Zr": {"effective_coordination_number": 4.72, "oxygen_bond_angstrom": 2.049, "share_of_its_oxygens_on_Si": 0.55, "share_of_its_oxygens_on_Hf": 0.27}}, "Si_O_Si_bridges": 41, "oxygens_on_one_Si": 14, "O_O_bonds": 0}, "structure_from_the_learned_potentials": {"cell_angstrom": [10.5, 10.5, 30.0], "elements": "O Si O O O O Si O O O Si O O O Si O O Si O Si O Si O O O Si O Si Si O Si Si O O O O Si O O O O O Si O O O O O Si Si Si Si O O O O O O O O Si O O Si Si Si O O Si O Si O Hf O O O Hf Hf Hf O O O Hf Hf O O O Hf Hf O O Hf O O O O Hf O O Hf Hf Hf O O O O O O Hf O Hf O O O O O Hf O Hf Hf O Hf O Hf O O O O O O Hf O Hf O O O O O Hf Hf O O O O O Ge O O O O O Ge O O O Ge Zr O Ge O Zr O O O O Ge O Ge", "tags": "101011110110010110111010100010111101110000100001001010100100000101101100222222211122122112121111122112221122211121212121212121212211221212111211111111111111111111111111", "positions_angstrom": [[7.22, 2.802, 14.012], [9.276, 6.598, 9.188], [3.203, 9.364, 11.947], [2.996, 5.014, 5.471], [7.062, 2.039, 11.456], [9.969, 5.919, 13.242], [0.357, 1.675, 12.605], [8.773, 9.321, 13.716], [1.563, 6.036, 7.202], [9.103, 6.03, 10.646], [1.909, 9.637, 12.999], [9.256, 2.443, 7.756], [2.486, 1.594, 9.196], [8.177, 2.358, 16.445], [8.118, 1.306, 7.645], [7.866, 9.925, 11.256], [3.58, 5.664, 12.393], [5.619, 5.34, 8.742], [5.128, 0.886, 13.39], [3.899, 10.367, 10.799], [3.416, 1.301, 11.495], [3.418, 9.474, 7.725], [4.823, 3.381, 12.094], [8.483, 7.932, 8.67], [6.271, 8.99, 13.257], [4.455, 5.193, 6.174], [5.246, 6.572, 5.812], [1.819, 4.564, 6.539], [6.976, 2.051, 15.399], [4.248, 5.209, 7.832], [4.234, 2.004, 12.72], [1.762, 2.885, 10.009], [0.774, 2.022, 14.125], [9.295, 2.045, 12.56], [0.328, 7.123, 9.135], [7.874, 7.288, 12.346], [7.684, 8.891, 12.543], [2.888, 4.012, 10.379], [0.644, 3.569, 9.043], [4.739, 2.2, 7.888], [10.146, 8.079, 6.76], [4.772, 8.794, 7.149], [8.73, 5.916, 12.19], [6.522, 4.073, 8.223], [7.016, 1.912, 6.611], [3.622, 9.763, 9.328], [6.17, 6.789, 8.27], [5.502, 0.049, 10.677], [5.922, 2.996, 7.132], [5.887, 7.631, 6.897], [6.987, 0.676, 10.579], [8.675, 8.676, 7.244], [0.783, 0.114, 12.35], [8.685, 10.321, 7.293], [3.41, 2.586, 14.059], [0.257, 4.085, 6.436], [2.465, 3.141, 7.06], [9.623, 10.392, 16.045], [2.119, 8.528, 7.578], [7.323, 1.287, 9.059], [10.026, 3.853, 7.889], [3.101, 0.407, 6.992], [5.366, 3.873, 5.872], [3.76, 6.123, 13.944], [0.922, 7.451, 7.641], [7.91, 2.868, 12.55], [8.0, 4.464, 12.281], [9.201, 5.213, 8.289], [4.105, 4.591, 11.279], [5.218, 5.278, 10.303], [3.167, 1.871, 7.74], [7.318, 8.254, 6.406], [9.728, 2.433, 22.999], [8.373, 9.437, 24.46], [3.122, 5.933, 24.47], [8.373, 5.932, 24.461], [9.741, 5.932, 22.992], [7.071, 4.18, 24.099], [9.741, 9.434, 22.991], [9.48, 5.995, 20.786], [2.941, 3.245, 16.427], [6.91, 9.463, 20.604], [1.826, 7.682, 24.1], [7.078, 7.683, 24.091], [4.255, 0.764, 18.906], [8.314, 0.697, 22.509], [5.923, 2.435, 24.528], [4.724, 9.588, 14.278], [7.95, 7.683, 20.395], [3.065, 4.175, 22.518], [1.365, 4.492, 19.408], [1.818, 0.685, 24.107], [6.777, 3.934, 18.761], [4.363, 9.442, 20.864], [6.896, 5.839, 20.429], [6.252, 7.692, 18.932], [5.536, 9.57, 19.102], [0.67, 2.433, 24.529], [5.594, 4.18, 22.715], [5.623, 2.331, 19.269], [3.076, 4.116, 20.378], [4.488, 5.933, 22.997], [0.345, 4.18, 22.716], [5.933, 5.938, 24.519], [1.421, 7.148, 19.357], [7.034, 2.338, 20.709], [3.077, 7.685, 22.515], [5.592, 0.687, 22.715], [4.476, 2.434, 23.006], [9.485, 1.038, 18.738], [2.967, 0.599, 20.46], [3.896, 5.991, 20.7], [5.934, 9.431, 24.521], [4.347, 3.962, 18.897], [5.603, 7.684, 22.703], [6.811, 0.655, 18.746], [7.071, 0.686, 24.098], [9.39, 4.179, 18.824], [4.488, 9.435, 22.999], [0.248, 2.723, 19.193], [3.114, 2.436, 24.488], [2.836, 7.935, 20.383], [8.315, 4.174, 22.51], [8.05, 4.148, 20.377], [0.681, 5.936, 24.523], [1.857, 2.225, 20.23], [3.122, 9.436, 24.471], [4.316, 2.429, 20.924], [0.344, 0.687, 22.716], [3.063, 0.697, 22.52], [5.669, 5.671, 18.617], [2.664, 10.36, 14.283], [1.82, 4.18, 24.106], [8.365, 2.435, 24.478], [8.904, 7.316, 18.505], [0.355, 7.684, 22.706], [6.884, 5.921, 17.015], [8.328, 7.685, 22.506], [8.233, 0.555, 20.376], [10.49, 5.966, 18.901], [9.338, 9.373, 20.846], [0.68, 9.43, 24.522], [9.582, 2.462, 20.852], [7.3, 8.749, 16.48], [2.071, 0.177, 17.048], [8.175, 9.712, 15.305], [9.272, 7.236, 15.719], [5.603, 2.629, 16.064], [6.905, 0.435, 15.215], [4.121, 7.648, 14.149], [1.186, 8.285, 13.501], [3.035, 9.248, 17.035], [4.574, 9.618, 16.279], [1.763, 9.598, 20.522], [4.773, 5.056, 14.698], [8.008, 7.206, 16.946], [1.968, 1.634, 15.637], [3.968, 6.043, 17.405], [4.273, 3.533, 15.358], [3.647, 8.63, 18.576], [0.397, 6.896, 14.663], [0.775, 5.77, 16.896], [2.052, 7.952, 16.347], [2.34, 5.842, 14.831], [0.443, 2.274, 17.058], [9.452, 1.329, 17.006], [1.018, 2.511, 11.389], [2.452, 6.229, 16.689]]}, "structure_after_r2SCAN": {"cell_angstrom": [10.5, 10.5, 30.0], "elements": "O Si O O O O Si O O O Si O O O Si O O Si O Si O Si O O O Si O Si Si O Si Si O O O O Si O O O O O Si O O O O O Si Si Si Si O O O O O O O O Si O O Si Si Si O O Si O Si O Hf O O O Hf Hf Hf O O O Hf Hf O O O Hf Hf O O Hf O O O O Hf O O Hf Hf Hf O O O O O O Hf O Hf O O O O O Hf O Hf Hf O Hf O Hf O O O O O O Hf O Hf O O O O O Hf Hf O O O O O Ge O O O O O Ge O O O Ge Zr O Ge O Zr O O O O Ge O Ge", "tags": "101011110110010110111010100010111101110000100001001010100100000101101100222222211122122112121111122112221122211121212121212121212211221212111211111111111111111111111111", "positions_angstrom": [[7.235, 2.918, 13.951], [9.276, 6.598, 9.188], [3.26, 9.428, 11.966], [2.996, 5.014, 5.471], [7.062, 2.042, 11.441], [9.996, 5.885, 13.208], [0.372, 1.746, 12.554], [8.863, 9.419, 13.626], [1.563, 6.036, 7.202], [9.122, 6.057, 10.644], [1.894, 9.697, 12.952], [9.256, 2.443, 7.756], [2.486, 1.594, 9.196], [8.296, 2.53, 16.349], [8.118, 1.306, 7.645], [7.927, 9.938, 11.185], [3.55, 5.671, 12.312], [5.619, 5.34, 8.742], [5.182, 0.932, 13.324], [3.936, 10.401, 10.774], [3.465, 1.343, 11.442], [3.418, 9.474, 7.725], [4.863, 3.422, 12.028], [8.483, 7.932, 8.67], [6.367, 9.083, 13.221], [4.455, 5.193, 6.174], [5.246, 6.572, 5.812], [1.819, 4.564, 6.539], [7.074, 2.167, 15.346], [4.248, 5.209, 7.832], [4.29, 2.05, 12.663], [1.794, 2.912, 9.983], [0.803, 2.122, 14.054], [9.313, 2.116, 12.473], [0.328, 7.123, 9.135], [7.924, 7.327, 12.354], [7.766, 8.936, 12.498], [2.94, 4.03, 10.283], [0.644, 3.569, 9.043], [4.739, 2.2, 7.888], [10.146, 8.079, 6.76], [4.772, 8.794, 7.149], [8.743, 5.939, 12.182], [6.522, 4.073, 8.223], [7.016, 1.912, 6.611], [3.622, 9.763, 9.328], [6.17, 6.789, 8.27], [5.537, 0.031, 10.654], [5.922, 2.996, 7.132], [5.887, 7.631, 6.897], [7.012, 0.678, 10.57], [8.675, 8.676, 7.244], [0.796, 0.185, 12.285], [8.685, 10.321, 7.293], [3.488, 2.638, 14.008], [0.257, 4.085, 6.436], [2.465, 3.141, 7.06], [9.759, 10.534, 15.898], [2.119, 8.528, 7.578], [7.323, 1.287, 9.059], [10.026, 3.853, 7.889], [3.101, 0.407, 6.992], [5.366, 3.873, 5.872], [3.822, 6.134, 13.844], [0.922, 7.451, 7.641], [7.916, 2.92, 12.49], [7.972, 4.511, 12.2], [9.201, 5.213, 8.289], [4.119, 4.612, 11.224], [5.25, 5.328, 10.3], [3.167, 1.871, 7.74], [7.318, 8.254, 6.406], [9.979, 2.545, 22.765], [8.624, 9.549, 24.225], [3.374, 6.045, 24.235], [8.624, 6.044, 24.227], [9.992, 6.044, 22.758], [7.323, 4.292, 23.864], [9.992, 9.546, 22.756], [9.724, 6.128, 20.588], [3.006, 3.332, 16.348], [7.121, 9.597, 20.343], [2.077, 7.794, 23.865], [7.329, 7.795, 23.856], [4.48, 0.867, 18.667], [8.566, 0.809, 22.275], [6.174, 2.547, 24.293], [4.71, 9.601, 14.079], [8.128, 7.805, 20.204], [3.316, 4.287, 22.284], [1.556, 4.624, 19.242], [2.07, 0.797, 23.872], [6.96, 4.082, 18.578], [4.602, 9.552, 20.622], [7.118, 5.951, 20.263], [6.425, 7.781, 18.771], [5.771, 9.69, 18.816], [0.922, 2.545, 24.294], [5.845, 4.293, 22.48], [5.849, 2.438, 19.015], [3.292, 4.199, 20.142], [4.74, 6.045, 22.762], [0.596, 4.292, 22.482], [6.184, 6.05, 24.285], [1.719, 7.232, 19.041], [7.26, 2.438, 20.468], [3.328, 7.797, 22.281], [5.844, 0.799, 22.48], [4.728, 2.546, 22.772], [9.7, 1.152, 18.56], [3.197, 0.695, 20.225], [4.172, 6.083, 20.42], [6.185, 9.544, 24.286], [4.523, 4.034, 18.647], [5.855, 7.797, 22.468], [7.044, 0.78, 18.487], [7.323, 0.798, 23.864], [9.593, 4.318, 18.615], [4.739, 9.547, 22.764], [0.463, 2.864, 18.98], [3.366, 2.548, 24.253], [3.078, 8.044, 20.149], [8.567, 4.286, 22.276], [8.258, 4.254, 20.162], [0.933, 6.049, 24.289], [2.1, 2.33, 19.957], [3.373, 9.548, 24.236], [4.555, 2.529, 20.685], [0.596, 0.799, 22.481], [3.315, 0.809, 22.286], [5.803, 5.784, 18.481], [2.636, 10.425, 14.229], [2.071, 4.292, 23.871], [8.616, 2.547, 24.244], [9.072, 7.416, 18.335], [0.606, 7.796, 22.472], [6.983, 6.049, 16.837], [8.579, 7.797, 22.271], [8.45, 0.662, 20.155], [10.684, 6.104, 18.744], [9.556, 9.483, 20.623], [0.932, 9.542, 24.288], [9.82, 2.599, 20.634], [7.432, 8.916, 16.454], [2.196, 0.324, 16.996], [8.29, 9.83, 15.216], [9.335, 7.389, 15.569], [5.693, 2.711, 16.04], [7.062, 0.574, 15.137], [4.22, 7.65, 14.002], [1.207, 8.312, 13.391], [3.155, 9.399, 16.879], [4.67, 9.748, 16.057], [2.001, 9.684, 20.319], [4.862, 5.076, 14.562], [8.105, 7.331, 16.822], [2.046, 1.723, 15.521], [4.096, 6.155, 17.24], [4.356, 3.603, 15.313], [3.867, 8.757, 18.358], [0.456, 6.908, 14.58], [0.86, 5.924, 16.709], [2.179, 8.102, 16.196], [2.431, 5.916, 14.749], [0.55, 2.433, 16.863], [9.571, 1.47, 16.846], [1.086, 2.583, 11.38], [2.559, 6.397, 16.585]]}, "run_times": ["melt and quench of 2 cells with the learned potential PET-MAD, 64 runs (168 atoms): 2,061 to 5,232 s each on 4 vCPUs (AMD EPYC, Intel Xeon).", "r²SCAN relaxation, 128 runs (168 atoms): 105 to 713 s each on 16 vCPUs (AMD EPYC, Intel Xeon).", "HSE06 single point, 3 runs (168 atoms): 410 to 518 s each on 16 vCPUs (AMD EPYC)."]}